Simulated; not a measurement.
{"formula": "Ra3Y4O9", "space_group": "R32", "property": "refractive index and optical absorption", "method": {"name": "r²SCAN by independent particles, moved to HSE06's gap, without excitons, local fields, phonons or spin–orbit coupling", "program": "dft", "known_error": "In our tests on 54 crystals with direct gaps over 1.2 eV, it missed the refractive index measured below the gap by 3% on average, while Abbe numbers were about a quarter too high, and absorption near the edge was often only half the measured."}, "notes": ["The remaining notes are on the crystal's structure and ground state.", "Nearly all the compounds of Ra from which the hull is built are copies of like elements' compounds, so a missing competing phase is likelier than usual.", "The gap in r²SCAN is typically 20 to 30% too narrow, by our tests."], "values": {"refractive_index_at_long_wavelengths": 1.96, "electronic_permittivity": 3.84, "refractive_index_at_589_nm": 2.0, "refractive_index_at_589_nm_by_polarisation": {"across c": 1.98, "along c": 2.03}, "birefringence_at_long_wavelengths": 0.048, "birefringence_at_589_nm": 0.055, "abbe_number": 35, "onset_of_direct_absorption_at_1_per_μm_eV": 4.58, "onset_above_band_gap_eV": 0.2, "onset_of_direct_absorption_at_10_per_μm_eV": 5.1, "direct_absorption_at_589_nm_per_μm": 0, "efficiency_of_an_ideal_solar_cell_0.5_μm_thick_by_direct_absorption_percent": 0.0}, "structure": {"cell": {"a": 6.162, "c": 25.576}, "sites": [["Ra", "3a", 0, 0, 0], ["Ra", "6c", 0, 0, 0.4188], ["Y", "6c", 0, 0, 0.1571], ["Y", "6c", 0, 0, 0.2817], ["O", "9d", 0.5406, 0, 0], ["O", "18f", 0.0128, 0.4714, 0.4437]], "relaxed_in": "r²SCAN", "starting_structure": "a guess, made by putting other elements into another crystal's structure, with its cell estimated from like compounds, by learned potentials and a fit to DFT's volumes"}, "ground_state": {"method": "r²SCAN", "program": "dft", "energy_above_hull_meV_per_atom": 0, "magnetic_order": "none"}, "notes_on_the_results": {"notes": ["Every transition is moved up by 0.82 eV, which makes the least direct gap 4.40 eV, as in HSE06. The band gap in HSE06 is 4.38 eV, and without phonons nothing is absorbed between the two.", "The transition across r²SCAN's least direct gap, at Γ, is weak: its Kane energy 2|p|²/m is 0.86 eV, as a mean over polarisations (0.00 across c and 2.6 along c). The first transition at that point whose mean Kane energy is 1 eV or more lies 1.28 eV higher.", "Some polarisation reaches 1 per μm at 4.45 eV, and at 4.67 eV all of them do, a spread of 0.22 eV. By axis, it is first reached at 4.67 eV across c and 4.45 eV along c.", "Up to 11 eV, the mean ε₂, smoothed by 0.1 eV, has 5 peaks, of which the lowest in energy and the most prominent are 0.96 at 5.2 eV, 4.8 at 7.9 eV, 4.8 at 8.9 eV and 4.3 at 10.7 eV.", "The onsets share the error of HSE06's gap. In our tests on crystals other than halides to which it gave 4 to 6 eV, HSE06 missed 14 measured band gaps by 0.4 eV on average, nearly always too narrow, and 28 edges of absorption by as much, either way."]}, "run_times": {"this_property": ["HSE06 single point with band energies (16 atoms, 25 k-points, bands at 5 k-points): 74 s on 16 vCPUs (Intel Xeon).", "r²SCAN single point with independent-particle optics, 2 runs (16 atoms, 108 k-points): 93 s (1 k-point for the optics, 66 empty bands) and 22 min (92 empty bands, k·p interpolation between the k-points) on 4 vCPUs (Intel Xeon).", "Together these used 1.9 vCPU-hours."]}}